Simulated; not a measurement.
{"formula": "VPd5Au2", "space_group": "Pbam", "property": "Mössbauer parameters", "of": {"nucleus": "197Au"}, "method": {"name": "r²SCAN", "program": "dft", "known_error": "Those of linear gold(I) were 11 to 38% too small, and those of square-planar gold(III) up to 1.9 mm/s off, most of all where the measured one is near zero. These runs use the DFT code's usual PAW data, as the ground state did."}, "notes": ["The hyperfine field rests on the calculated magnetic order, leaves out its orbital and dipolar parts, which can be as large, and isn't given as a value. It has hardly been tested at this nucleus, and may be several times off.", "Spin–orbit coupling is left out, which can move the gradients at and beside Au. In our tests it moved some heavy elements' by next to nothing, and Bi's in Bi₂Se₃ by over half.", "The gradients are those of the magnetic state, whose order, uneven filling of the orbitals or slight distortion can give a site a gradient or an asymmetry that the structure's symmetry forbids.", "The remaining notes are on the crystal's structure and ground state.", "r²SCAN can give a metal moments that are too large, or that the real one lacks, and can choose the wrong order."], "caution": "The crystal's structure or ground state is in some doubt; see the notes after the results.", "values": {"sites": {"Au": {"isomer_shift_mm_per_s": null, "quadrupole_splitting_mm_per_s": -0.71, "Vzz_1e21_V_per_m2": -6.7, "asymmetry": 0.09, "Vzz_axis": "at 42° to its shortest bond (to Pd)", "contact_hyperfine_field_T": null}}}, "structure": {"cell": {"a": 5.576, "b": 11.126, "c": 3.979}, "sites": [["V", "2a", 0, 0, 0], ["Pd", "2c", 0, 0.5, 0], ["Pd", "4g", 0.0084, 0.2439, 0], ["Pd", "4h", 0.2379, 0.8798, 0.5], ["Au", "4h", 0.2408, 0.6261, 0.5]], "relaxed_in": "r²SCAN", "starting_structure": "a calculated one from the Alexandria database"}, "ground_state": {"method": "r²SCAN", "program": "dft", "energy_above_hull_meV_per_atom": 7, "magnetic_order": "ferromagnetic"}, "notes_on_the_results": {"notes": ["The parameters are for atoms at rest. Velocities are for the γ ray of 77.3 keV. The splitting has the sign of eQVzz, for the ground level's tabulated quadrupole moment Q of +547 mb (Stone, IAEA, INDC(NDS)-0833, 2021).", "At Au the isomer shift comes out as +2.00 mm/s.", "At Au the calculation gives a contact hyperfine field of −24.2 T, counted as positive along the crystal's net spin moment.", "By Löwdin's projections in the DFT code, Au's d orbitals hold 9.67 electrons, and dxy + dx²−y² − (dxz + dyz)/2 − dz² is −0.02, with z along the axis of Vzz. These counts move charge from anions to cations, so they compare only between sites with like neighbours, and to about 0.03 electron. A positive imbalance makes Vzz more positive, but uneven p orbitals, which aren't counted, often outweigh it.", "The isomer shift is against a source in Pt, from the density at the nucleus by a straight line that is fitted to the measured shifts of 12 sites. It misses those by nearly a fifth of their range, so the shift isn't given as a value.", "The remaining notes are on the crystal's structure and ground state.", "Another structure of this formula, one built by analogy with a form of NbPd₅Au₂, in space group I4/mmm, lies 7 meV per atom below the crystal."]}, "run_times": {"this_property": ["r²SCAN single point with electric field gradients (16 atoms, 704 k-points, spin-polarised): 3.2 min on 16 vCPUs (Intel Xeon).", "r²SCAN single point with electric field gradients on a coarser k-mesh as a check (16 atoms, 378 k-points, spin-polarised): 66 s on 16 vCPUs (Intel Xeon).", "r²SCAN single point (16 atoms, 400 k-points, spin-polarised): 99 s on 16 vCPUs (Intel Xeon).", "Together these used 96 vCPU-minutes."]}}